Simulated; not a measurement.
{"formula": "PaVCl6", "space_group": "C2/m", "property": "relaxed structure and formation energy", "method": {"name": "r²SCAN+U+rVV10 (U = 1 eV on V)", "program": "dft", "known_error": "On oxides and halides with a U in our tests, it missed measured formation enthalpies by 0.03 eV per atom and volumes by 2% on average."}, "notes": ["A learned potential took the relaxation's first steps, and DFT finished it. No distortion of lower symmetry was looked for, except any that an order of spins or orbitals brings, so the crystal may be unstable against one.", "The values with spin–orbit coupling rest on a further run, with no atom moved and the spins started along c. All the others leave it out. With Pa to Cm we haven't tested the coupling's effect on the formation energy against measurement, and it can differ much between functionals and between programs.", "The hull is built from a list of measured and predicted phases of these elements, in the same method. Most of those were relaxed by a learned potential and then loosely by DFT, which in a few left the potential's cell as it was.", "The energies of the metals with a U, and of O₂, F₂ and Cl₂, each have a shift that is fitted to measured formation enthalpies.", "A label such as Cl1 counts that element's sites, in the structure's order.", "The formation energy is relative to tetragonal Pa, V's fitted energy and Cl₂'s fitted energy.", "Our list of phases has no other structure of this formula, so none was compared.", "Few compounds of Pa have been made, so a missing competing phase is likelier than usual.", "A partly filled 5f shell has several states in r²SCAN, and a calculation can end in one that is up to 0.1 eV per atom above the lowest, with another gap and another ranking of the magnetic orders.", "The moments on protactinium are the spins alone, without the orbital moment, which opposes the spin and is usually as large or larger. The real moments on protactinium, and their order, may be quite different, or they may vanish.", "Protactinium has no stable isotope, so this crystal is radioactive.", "With spin–orbit coupling a gap in r²SCAN+U+rVV10 is usually too narrow, so it needn't be nearer the real one than the gap without.", "r²SCAN+U+rVV10 can choose the wrong magnetic order, or give one to a crystal that really has none."], "caution": "Some of these results are doubtful; see the notes after them.", "structure": {"cell": {"a": 6.359, "b": 10.951, "c": 6.346, "beta": 107.53}, "sites": [["Pa", "2a", 0, 0, 0], ["V", "2d", 0, 0.5, 0.5], ["Cl", "4i", 0.2536, 0, 0.7395], ["Cl", "8j", 0.2313, 0.3391, 0.7372]], "relaxed_in": "r²SCAN+U+rVV10 (U = 1 eV on V)", "before_relaxation": {"source": "a calculated one from the Alexandria database", "space_group": "C2/m", "cell": {"a": 6.349, "b": 12.514, "c": 6.346, "beta": 107.56}, "sites": [["Pa", "2a", 0, 0, 0], ["V", "2d", 0, 0.5, 0.5], ["Cl", "4i", 0.2569, 0, 0.7399], ["Cl", "8j", 0.2301, 0.359, 0.7324]]}}, "values": {"formation_energy_eV_per_atom": -1.941, "energy_above_hull_meV_per_atom": 47, "band_gap_eV": 1.12, "gap_is_direct": false, "least_direct_gap_eV": 1.13, "density_g_per_cm3": 3.9, "volume_Å3_per_atom": 26.34, "magnetic_order": "ferromagnetic", "kind_of_order_is_decided_in_this_method": false, "net_moment_μB_per_formula_unit": 4.0, "formation_energy_with_spin_orbit_eV_per_atom": -1.938, "band_gap_with_spin_orbit_eV": 0.96, "dimensions_of_bonding": 2, "is_polar": false, "nearest_neighbours_Å": {"V–Cl": 2.49, "Pa–Cl": 2.63}, "neighbours": {"Pa": "6 Cl (2 at 2.63 and 4 at 2.66 Å) [PaCl₆ octahedron, angles 83 to 97°]", "V": "6 Cl at 2.49 Å [VCl₆ octahedron]", "Cl1": "1 V at 2.49 Å and 1 Pa at 2.63 Å", "Cl2": "1 V at 2.49 Å and 1 Pa at 2.66 Å"}, "shortest_distances_of_other_pairs_Å": {"Pa–V": 3.76}, "lowest_mixture_of_other_formulas": [{"formula": "PaCl4", "space_group": "I4_1/a", "share_of_atoms": 0.625, "formation_energy_eV_per_atom": -2.207, "structure_is_by_analogy": true}, {"formula": "VCl2", "space_group": "P-3m1", "share_of_atoms": 0.375, "formation_energy_eV_per_atom": -1.623, "structure_is_from": "the Materials Project"}], "energy_above_that_mixture_meV_per_atom": 47}, "notes_on_the_results": {"notes": ["Through its 6 Cl, Pa shares edges with 2 V, and corners with 2 V. Through its 6 Cl, V shares edges with 2 Pa, and corners with 2 Pa.", "The strongest bonds, judged by their lengths, form layers, and the shortest contact between those is Cl–Cl at 3.65 Å.", "The PaCl₄ in the mixture lies 2 meV per atom below a measured form, which is in space group I4_1/amd (COD 4031206).", "The magnetic order is undecided, since the lowest states are too close to rank with confidence.", "Occupations of the d shells' natural orbitals, out of 1 for each spin, with U = 1 eV on V: V, majority 0.98 × 2, 0.95, 0.17, 0.15 and minority 0.14, 0.12, 0.04, 0.03 × 2.", "The band gap is indirect, from the zone-boundary point k = (0, 0, 0.5) to a point near k = (0.34, 0.96, −0.19). Both edges of the gap belong to the majority spin. The least direct gap within one spin lies at the zone-boundary point k = (0, 0, 0.5). r²SCAN puts the filled 5f levels of protactinium too high and the empty ones too low, so the real gap may be much wider than r²SCAN's, as it was by 1.5 to 2 eV in our tests of three dioxides. Here k is in the reciprocal axes of the conventional cell."]}, "run_times": {"relaxation_and_ground_state": ["The learned potential PET-OMat, first guess at the structure, which DFT may not use (8 atoms): 12 s on 4 vCPUs (AMD EPYC).", "r²SCAN+U+rVV10 single point, 6 runs (8 atoms): from 20 s (4×4×4 k-mesh, spin-polarised, light settings) to 41 s (36 k-points, spin-polarised) on 4 vCPUs, summing to 2.9 min.", "r²SCAN+U+rVV10 single point, 15 runs (spin-polarised, light settings): from 8 s (16 atoms, 32 k-points) to 34 s (8 atoms, 135 k-points) on 16 vCPUs, summing to 4.9 min.", "r²SCAN+U+rVV10 relaxation, 4 runs (spin-polarised): from 24 s (8 atoms, 45 k-points, 2 steps) to 95 s (8 atoms, 36 k-points, 10 steps) on 16 vCPUs (AMD EPYC), summing to 3.7 min.", "r²SCAN+U+rVV10 single point with band energies, 2 runs (8 atoms, 192 k-points, spin-polarised): 23 s (bands at 39 k-points) and 27 s (bands at 85 k-points) on 16 vCPUs (Intel Xeon).", "r²SCAN+U+rVV10 single point with band energies (8 atoms, 30 k-points, bands at 17 k-points, spin-polarised): 39 s on 4 vCPUs (Intel Xeon).", "r²SCAN+U+rVV10+SOC single point with band energies, 2 runs (8 atoms, 30 k-points): 55 s (bands at 17 k-points) and 2.8 min (with a search for the band edges over many further k-points) on 16 vCPUs (AMD EPYC).", "Together these used 3.7 vCPU-hours."]}}